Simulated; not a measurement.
{"formula": "Cs2TlAgBr6", "space_group": "Fm-3m", "property": "a calculation that gave no result", "of": "the paramagnet's gap, local moments and mass enhancement, from its d electrons' repulsion", "method": {"name": "DFT+DMFT, starting from the crystal as relaxed in r²SCAN+rVV10", "program": "Quantum ESPRESSO 7.5", "settings": {"double_counting": "following", "bands": "pbesol", "kelvin": 600, "anion_u": true}, "in_general": "Dynamical mean-field theory solves open d shells' density–density repulsion by quantum Monte Carlo, without magnetic order, spin–orbit coupling or correlations between atoms. It starts from DFT, with a fixed U lowering anions' p levels. U is from linear response (±0.5 eV), and J 70% of the atom's. Gaps are mostly within 1 eV of measurement (Fe₂O₃'s is nearly doubled), γ within about threefold. Some Mott insulators stay metallic. This calculation starts from PBEsol's bands. In our tests its gaps on r²SCAN's and PBEsol's bands differed by up to about 0.8 eV, either way. On r²SCAN's its γ was lower in 9 of 10 metals, typically by 15%, and so further below measurement in 8. On r²SCAN's bands over a third of the high-spin oxides of Mn, Fe and Co didn't settle, and so got no values. On PBEsol's, the fluoride MnF₂'s gap is 2 to 4 eV too narrow. Quantum ESPRESSO gives the bands and U. TRIQS gives the orbitals and lattice sums, and w2dynamics the Monte Carlo, which TRIQS repeats. Our own scripts run the loop, fit the self-energy, and derive gaps, masses and γ."}, "notes": ["Its times may leave out other runs that it had begun."], "structure": {"cell": {"a": 11.046}, "sites": [["Cs", "8c", 0.25, 0.25, 0.25], ["Tl", "4a", 0, 0, 0], ["Ag", "4b", 0.5, 0.5, 0.5], ["Br", "24e", 0.2521, 0, 0]], "relaxed_in": "r²SCAN+rVV10", "starting_structure": "a calculated one from the Materials Project"}, "notes_on_the_results": {"notes": ["In PBEsol without spin, the d shell of Ag has under 0.15 states in the nearest 1.5 eV of the filled bands or of the empty ones. That is this method's cut-off, so it finds no open shell to correlate."]}, "run_times": {"this_calculation": ["Quantum ESPRESSO, PBEsol ground state with its orbital projections (10 atoms): 17 s on 16 vCPUs (AMD EPYC)."]}}